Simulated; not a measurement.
{"material": "Hf₂Cu on Ge(001)", "family": "metallic compounds on silicon and germanium", "design": {"semiconductor": "Ge", "face": "(001)", "contact": "Hf2Cu"}, "name": "Hf₂Cu on Ge(001)", "semiconductor": "Ge", "semiconductor_face": "(001)", "contact": "Hf2Cu", "contact_structure": "relaxed from COD 1524980", "contact_space_group": "I4/mmm", "spin": "none, so any magnetic order is left out", "terminating_element": null, "segregated_element": null, "method": "Periodic cells of alternating semiconductor and contact, each with two interfaces and its own orientation of the contact, which takes the strain. The learned potential PET-MAD chose each cell's endings and arrangement. Our DFT code then relaxed all but the semiconductor's middle in r²SCAN (PAW, 480 eV). A barrier joins r²SCAN's Fermi level to the bulk's HSE06 band edges through the electrostatic potential in that middle, with spin–orbit coupling in the valence edge. It and the interface energy are means of the cell's two interfaces. The interface energy is against the bulk semiconductor and the strained contact, whose strain energy is the learned potential's, at the chemical potentials given, and against the pure element for any added atoms. A relaxation has settled once its forces are under 0.12 eV/Å and the next step promises under 0.03 eV, or once they are under 0.35 eV/Å and two steps have gained under 0.03 eV.", "check_against_measurements": {"summary": "This method failed its comparison with measurements on such contacts. Against published barriers of 12 compound contacts on Si and Ge, half of them sputtered nitrides and most with one reading, it was 0.30 eV off (root mean square). The difference between two contacts was 0.36 eV off, which is worse than the 0.26 eV of predicting none, and had the right sign in only 7 of 18 pairs that differ by 0.2 eV or more. Three of the nitrides, including the worst miss, had an amorphous layer at the interface, which the calculation lacks, but it fails without them too. SiGe and interface energies are unchecked. So these values are this method's, and aren't known to be a real contact's.", "properties": {}}, "known_limit": "In the comparison with measurements, six of the seven contacts on Ge whose electron barriers were calculated under 0.35 eV measure 0.49 to 0.60 eV. So a low calculated electron barrier on Ge, or a high one for holes, is probably not a real contact's.", "notes": ["every interface is clean and at 0 K; the search lets the outer 3 to 4 Å of each crystal mix, which for a reactive metal can take up most or all of the contact, as that may be only 11 Å thick", "the search is short and can miss the lowest arrangement, and the barriers have no image lowering or band bending", "the k-mesh is shifted to leave out the zone's centre, so states at a band's very edge aren't sampled; a negative barrier means that the Fermi level lies in the band, and its size is rough", "VASP supplied the band edges' small steps from the k-mesh to the true extrema, and the spin–orbit shift"], "caution": "Some of these results are doubtful; see the notes after them.", "electron_barrier_eV": 0.51, "hole_barrier_eV": 0.15, "hse06_band_gap_eV": 0.65, "interface_energy_J_per_m2": -0.11, "values_are": "means over the cells", "cells_without_a_result": 0, "barrier_standard_error_eV": 0.14, "barrier_standard_error_is": "from the 0.14 eV by which such a contact's cells usually scatter", "chemical_potentials_against_the_elements_eV": {"Ge": 0.0, "Hf": -0.12, "Cu": -0.23}, "cells": [{"contact_face": "(001)", "contact_strains_percent": [0.5, 0.5], "area_angstrom2": 80.5, "formula": "Cu17Ge77Hf46", "electron_barrier_eV": 0.51, "hole_barrier_eV": 0.15, "interface_energy_J_per_m2": -0.11, "rough_electron_barriers_at_the_semiconductors_upper_and_lower_faces_from_the_field_in_its_middle_eV": [0.42, 0.59], "depth_of_the_deepest_atom_whose_bonding_differs_from_the_bulks_angstrom": 4.3, "k_mesh": [4, 4, 1], "largest_force_eV_per_angstrom": 0.092, "relaxation_settled": true, "thickest_mixed_layer_angstrom": 3.9, "contact_atoms": 63, "contact_atoms_over_3.6_angstrom_from_the_semiconductors": 26, "structure_from_the_learned_potential": {"lattice_angstrom": [[4.013, 8.027, 0.0], [-8.027, 4.013, 0.0], [-2.01, 2.883, 35.397]], "species": ["Hf", "Hf", "Hf", "Hf", "Hf", "Hf", "Hf", "Hf", "Ge", "Ge", "Ge", "Ge", "Hf", "Hf", "Hf", "Hf", "Ge", "Ge", "Hf", "Hf", "Cu", "Ge", "Ge", "Ge", "Ge", "Ge", "Ge", "Ge", "Ge", "Ge", "Ge", "Ge", "Ge", "Ge", "Ge", "Ge", "Ge", "Ge", "Ge", "Ge", "Ge", "Ge", "Ge", "Ge", "Ge", "Ge", "Ge", "Ge", "Ge", "Ge", "Ge", "Ge", "Ge", "Ge", "Ge", "Ge", "Ge", "Ge", "Ge", "Ge", "Ge", "Ge", "Ge", "Ge", "Ge", "Ge", "Ge", "Ge", "Ge", "Ge", "Ge", "Ge", "Ge", "Ge", "Ge", "Ge", "Ge", "Ge", "Ge", "Ge", "Hf", "Ge", "Ge", "Ge", "Hf", "Ge", "Ge", "Ge", "Ge", "Ge", "Ge", "Ge", "Hf", "Hf", "Hf", "Hf", "Hf", "Hf", "Ge", "Ge", "Hf", "Hf", "Hf", "Hf", "Hf", "Hf", "Hf", "Hf", "Cu", "Cu", "Cu", "Cu", "Cu", "Cu", "Cu", "Cu", "Hf", "Hf", "Hf", "Hf", "Hf", "Hf", "Hf", "Hf", "Hf", "Hf", "Hf", "Hf", "Hf", "Hf", "Hf", "Hf", "Cu", "Cu", "Cu", "Cu", "Cu", "Cu", "Cu", "Cu"], "cartesian_positions_angstrom": [[-5.802, 6.048, -14.399], [0.124, 8.071, -14.179], [-0.902, 1.008, -13.939], [1.218, 5.201, -13.939], [-4.931, 3.02, -13.904], [-2.819, 7.156, -13.864], [-1.879, 4.089, -13.548], [-3.834, 10.169, -13.584], [0.491, 2.955, -12.638], [-4.176, 5.194, -12.449], [-3.079, 1.852, -12.286], [-0.711, 6.264, -12.257], [-5.01, 7.901, -11.808], [-1.561, 8.85, -11.565], [1.879, 7.331, -11.559], [-6.717, 4.449, -11.557], [-3.746, 10.131, -10.781], [-0.973, 1.78, -10.732], [-2.773, 6.076, -10.377], [0.102, 4.309, -10.31], [0.72, 9.443, -9.812], [-0.332, 7.025, -9.78], [-5.524, 6.175, -9.722], [2.306, 5.784, -9.374], [-2.332, 3.654, -9.026], [-5.997, 3.754, -8.803], [-1.997, 8.775, -8.716], [2.139, 8.062, -8.384], [1.931, 3.798, -8.027], [-4.031, 4.001, -7.232], [-0.029, 8.072, -7.116], [-0.364, 3.976, -7.168], [-7.834, 4.047, -7.105], [-3.848, 8.041, -7.063], [0.007, 10.08, -5.684], [-3.981, 5.978, -5.7], [-3.995, 10.069, -5.665], [-0.012, 2.013, -5.683], [-0.046, 6.011, -5.72], [2.007, 6.02, -4.257], [-2.007, 2.007, -4.257], [-2.007, 6.02, -4.257], [-2.007, 10.033, -4.257], [-6.02, 6.02, -4.257], [2.007, 8.027, -2.838], [-2.007, 4.013, -2.838], [-2.007, 8.027, -2.838], [-6.02, 4.013, -2.838], [-6.02, 8.027, -2.838], [-4.013, 8.027, -1.419], [0.0, 0.0, -1.419], [0.0, 4.013, -1.419], [0.0, 8.027, -1.419], [-4.013, 4.013, -1.419], [-4.013, 10.033, 0.0], [0.0, 2.007, 0.0], [0.0, 6.02, 0.0], [0.0, 10.033, 0.0], [-4.013, 6.02, 0.0], [-2.007, 6.02, 1.419], [-2.007, 10.033, 1.419], [-6.02, 6.02, 1.419], [2.007, 6.02, 1.419], [-2.007, 2.007, 1.419], [-2.007, 8.027, 2.838], [-6.02, 4.013, 2.838], [-6.02, 8.027, 2.838], [2.007, 8.027, 2.838], [-2.007, 4.013, 2.838], [0.0, 4.013, 4.257], [0.0, 8.027, 4.257], [-4.013, 4.013, 4.257], [-4.013, 8.027, 4.257], [0.0, 0.0, 4.257], [-0.289, 6.051, 5.728], [0.081, 10.005, 5.716], [-3.868, 6.048, 5.743], [-3.846, 10.067, 5.617], [-0.064, 1.946, 5.81], [1.985, 5.763, 6.58], [-2.096, 4.603, 7.316], [-5.945, 5.986, 7.098], [-1.9, 10.242, 7.198], [-2.064, 1.814, 7.386], [-0.371, 7.947, 8.058], [2.016, 6.932, 8.656], [-4.728, 4.204, 8.303], [-5.658, 8.137, 8.37], [-3.035, 8.547, 8.848], [-2.049, 6.301, 9.35], [-0.853, 3.156, 9.345], [-3.85, 11.884, 9.493], [0.319, 5.365, 10.291], [-6.478, 6.029, 10.12], [1.852, 9.003, 10.342], [-1.68, 10.561, 10.302], [-3.13, 4.173, 10.51], [-4.754, 9.634, 10.671], [-0.608, 8.062, 11.018], [-4.004, 6.888, 11.227], [-0.811, 3.004, 12.278], [-3.81, 12.017, 12.365], [-1.762, 5.976, 12.54], [0.236, 10.069, 12.732], [1.256, 6.981, 12.74], [-6.018, 7.948, 12.769], [-2.736, 8.915, 12.687], [-4.964, 4.877, 12.785], [-2.025, 10.939, 14.29], [-0.881, 7.92, 14.394], [2.357, 9.055, 14.218], [-4.674, 10.006, 14.157], [-3.771, 6.956, 14.366], [-2.673, 4.052, 14.2], [-0.014, 4.907, 14.286], [-7.056, 5.897, 14.275], [0.142, 9.996, 15.975], [1.194, 6.937, 15.95], [-3.861, 11.945, 16.015], [-2.863, 8.989, 16.051], [-1.852, 5.943, 16.001], [-0.864, 2.951, 15.981], [-5.87, 7.971, 15.96], [-4.882, 4.919, 15.993], [-1.843, 10.974, 18.147], [-0.828, 7.934, 18.128], [2.147, 8.949, 18.034], [-4.901, 9.949, 18.188], [-3.864, 6.943, 18.03], [-2.846, 3.97, 18.148], [0.163, 4.961, 18.032], [-6.871, 5.985, 18.142], [-4.068, 12.086, 19.811], [-2.978, 8.712, 19.85], [0.367, 9.886, 19.796], [1.283, 7.217, 19.927], [-5.59, 7.816, 19.881], [-4.766, 5.186, 19.86], [-2.1, 6.092, 19.895], [-0.977, 2.729, 19.814]]}, "structure_relaxed_in_r2scan": {"lattice_angstrom": [[4.013, 8.027, 0.0], [-8.027, 4.013, 0.0], [-2.018, 2.848, 35.436]], "species": ["Hf", "Hf", "Hf", "Hf", "Hf", "Hf", "Hf", "Hf", "Ge", "Ge", "Ge", "Ge", "Hf", "Hf", "Hf", "Hf", "Ge", "Ge", "Hf", "Hf", "Cu", "Ge", "Ge", "Ge", "Ge", "Ge", "Ge", "Ge", "Ge", "Ge", "Ge", "Ge", "Ge", "Ge", "Ge", "Ge", "Ge", "Ge", "Ge", "Ge", "Ge", "Ge", "Ge", "Ge", "Ge", "Ge", "Ge", "Ge", "Ge", "Ge", "Ge", "Ge", "Ge", "Ge", "Ge", "Ge", "Ge", "Ge", "Ge", "Ge", "Ge", "Ge", "Ge", "Ge", "Ge", "Ge", "Ge", "Ge", "Ge", "Ge", "Ge", "Ge", "Ge", "Ge", "Ge", "Ge", "Ge", "Ge", "Ge", "Ge", "Hf", "Ge", "Ge", "Ge", "Hf", "Ge", "Ge", "Ge", "Ge", "Ge", "Ge", "Ge", "Hf", "Hf", "Hf", "Hf", "Hf", "Hf", "Ge", "Ge", "Hf", "Hf", "Hf", "Hf", "Hf", "Hf", "Hf", "Hf", "Cu", "Cu", "Cu", "Cu", "Cu", "Cu", "Cu", "Cu", "Hf", "Hf", "Hf", "Hf", "Hf", "Hf", "Hf", "Hf", "Hf", "Hf", "Hf", "Hf", "Hf", "Hf", "Hf", "Hf", "Cu", "Cu", "Cu", "Cu", "Cu", "Cu", "Cu", "Cu"], "cartesian_positions_angstrom": [[-5.778, 6.083, -14.381], [0.114, 8.089, -14.145], [-0.892, 1.037, -13.927], [1.231, 5.217, -13.918], [-4.912, 3.047, -13.902], [-2.824, 7.168, -13.808], [-1.853, 4.11, -13.538], [-3.829, 10.178, -13.525], [0.512, 2.979, -12.625], [-4.181, 5.216, -12.412], [-3.078, 1.904, -12.286], [-0.7, 6.268, -12.237], [-4.992, 7.935, -11.777], [-1.539, 8.857, -11.532], [1.893, 7.362, -11.583], [-6.735, 4.465, -11.574], [-3.777, 10.174, -10.751], [-0.961, 1.78, -10.756], [-2.751, 6.076, -10.328], [0.126, 4.285, -10.243], [0.747, 9.424, -9.824], [-0.297, 7.01, -9.739], [-5.503, 6.145, -9.731], [2.289, 5.792, -9.339], [-2.299, 3.614, -8.987], [-6.014, 3.688, -8.818], [-2.006, 8.713, -8.681], [2.118, 8.051, -8.358], [1.91, 3.751, -8.029], [-4.051, 4.017, -7.239], [-0.042, 8.041, -7.089], [-0.389, 3.968, -7.152], [-7.831, 4.032, -7.116], [-3.87, 8.036, -7.048], [0.011, 10.08, -5.693], [-3.991, 5.974, -5.69], [-4.002, 10.07, -5.667], [-0.008, 2.002, -5.684], [-0.048, 5.996, -5.714], [2.007, 6.02, -4.257], [-2.007, 2.007, -4.257], [-2.007, 6.02, -4.257], [-2.007, 10.033, -4.257], [-6.02, 6.02, -4.257], [2.007, 8.027, -2.838], [-2.007, 4.013, -2.838], [-2.007, 8.027, -2.838], [-6.02, 4.013, -2.838], [-6.02, 8.027, -2.838], [-4.013, 8.027, -1.419], [0.0, 0.0, -1.419], [0.0, 4.013, -1.419], [0.0, 8.027, -1.419], [-4.013, 4.013, -1.419], [-4.013, 10.033, 0.0], [0.0, 2.007, 0.0], [0.0, 6.02, 0.0], [0.0, 10.033, 0.0], [-4.013, 6.02, 0.0], [-2.007, 6.02, 1.419], [-2.007, 10.033, 1.419], [-6.02, 6.02, 1.419], [2.007, 6.02, 1.419], [-2.007, 2.007, 1.419], [-2.007, 8.027, 2.838], [-6.02, 4.013, 2.838], [-6.02, 8.027, 2.838], [2.007, 8.027, 2.838], [-2.007, 4.013, 2.838], [0.0, 4.013, 4.257], [0.0, 8.027, 4.257], [-4.013, 4.013, 4.257], [-4.013, 8.027, 4.257], [0.0, 0.0, 4.257], [-0.268, 6.04, 5.69], [0.032, 10.021, 5.699], [-3.868, 6.051, 5.748], [-3.853, 10.071, 5.626], [-0.092, 1.95, 5.806], [1.974, 5.787, 6.599], [-2.064, 4.633, 7.31], [-5.958, 5.999, 7.058], [-1.917, 10.261, 7.237], [-2.12, 1.855, 7.376], [-0.328, 7.955, 7.94], [2.013, 6.954, 8.685], [-4.731, 4.235, 8.264], [-5.67, 8.13, 8.366], [-3.068, 8.54, 8.783], [-2.041, 6.335, 9.315], [-0.821, 3.164, 9.319], [-3.846, 11.934, 9.529], [0.33, 5.364, 10.302], [-6.469, 6.082, 10.14], [1.822, 9.017, 10.326], [-1.688, 10.572, 10.28], [-3.115, 4.17, 10.466], [-4.741, 9.637, 10.638], [-0.629, 8.038, 10.989], [-3.99, 6.891, 11.19], [-0.814, 2.972, 12.262], [-3.822, 12.007, 12.377], [-1.78, 5.954, 12.529], [0.218, 10.082, 12.679], [1.262, 6.967, 12.716], [-6.011, 7.95, 12.745], [-2.756, 8.89, 12.677], [-4.94, 4.874, 12.727], [-2.027, 10.937, 14.271], [-0.865, 7.928, 14.385], [2.327, 9.04, 14.252], [-4.671, 10.013, 14.182], [-3.814, 6.95, 14.394], [-2.669, 4.015, 14.227], [-0.006, 4.874, 14.29], [-7.021, 5.897, 14.312], [0.14, 9.978, 16.022], [1.186, 6.939, 15.988], [-3.846, 11.937, 16.05], [-2.858, 8.984, 16.096], [-1.851, 5.958, 16.04], [-0.853, 2.954, 15.999], [-5.864, 7.966, 15.992], [-4.873, 4.917, 16.018], [-1.834, 10.98, 18.198], [-0.82, 7.934, 18.162], [2.155, 8.954, 18.05], [-4.903, 9.948, 18.22], [-3.878, 6.938, 18.054], [-2.839, 3.954, 18.162], [0.171, 4.953, 18.071], [-6.872, 5.979, 18.154], [-4.109, 12.096, 19.869], [-2.98, 8.705, 19.889], [0.412, 9.845, 19.851], [1.309, 7.254, 19.97], [-5.575, 7.804, 19.933], [-4.759, 5.186, 19.89], [-2.095, 6.095, 19.904], [-0.98, 2.694, 19.886]]}}], "notes_on_the_results": {"notes": ["the chemical potentials given are in the middle of the range that the two crystals allow; the search could add or remove atoms at those, as if from a reservoir, and the interface energy includes what that gained; had the two crystals been their only source, with pure elements left over, the same cells would give about 0.0 J/m², or less if those elements reacted in turn", "in its cell the two crystals have mixed, so the interface isn't abrupt: the barrier there is that of the mixed layer found, and not of the contact's own crystal and face, and the interface energy includes the heat of that reaction, as far as this thin cell and short search let it go"]}, "run_times": ["structure search with the learned potential PET-MAD, 2 runs (140 to 148 atoms): 781 to 830 s each on 16 vCPUs (AMD EPYC).", "r²SCAN relaxation in our DFT code (140 atoms): 237 s on 16 vCPUs (AMD EPYC).", "r²SCAN single point in our DFT code (140 atoms): 489 s on 60 vCPUs (AMD EPYC)."]}